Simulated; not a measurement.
{"formula": "Ca2Cu3Si", "space_group": "P6_3/mmc", "property": "electric field gradients and quadrupole couplings", "method": {"name": "r²SCAN", "program": "dft", "known_error": "In our tests on 74 crystals, 83 quadrupole couplings of various elements lay typically 10% from the measured ones, and within 25% four times in five, though small ones can be far off."}, "notes": ["The gradients are for atoms at rest. Vzz is the tensor's principal value of largest size. A coupling is the size of eQVzz/h, for the isotope's tabulated quadrupole moment Q (Stone, IAEA, INDC(NDS)-0833, 2021)."], "caution": "Some of these results are doubtful; see the notes after them.", "structure": {"cell": {"a": 5.329, "c": 8.29}, "sites": [["Ca", "4f", "1/3", "2/3", 0.0546], ["Cu", "6h", 0.8379, 0.6758, 0.25], ["Si", "2a", 0, 0, 0]], "relaxed_in": "r²SCAN", "starting_structure": "a calculated one from the Alexandria database"}, "values": {"sites": {"Ca": {"Vzz_1e21_V_per_m2": -0.13, "asymmetry": 0.0, "isotope": "43Ca", "quadrupole_coupling_size_MHz": 0.13, "highest_NQR_line_MHz": 0.028}, "Cu": {"Vzz_1e21_V_per_m2": -2.66, "asymmetry": 0.89, "Vzz_axis": "at right angles to c", "isotope": "63Cu", "quadrupole_coupling_size_MHz": 14.2, "highest_NQR_line_MHz": 7.95}, "Si": {"Vzz_1e21_V_per_m2": 1.09, "asymmetry": 0.0}}}, "ground_state": {"method": "r²SCAN", "program": "dft", "energy_above_hull_meV_per_atom": 41, "magnetic_order": "none"}, "notes_on_the_results": {"notes": ["By Löwdin's projections, Cu's d orbitals hold 9.74 electrons, and dxy + dx²−y² − (dxz + dyz)/2 − dz² is −0.01, with z along the axis of Vzz. These counts move charge from anions to cations, so they compare only between sites with like neighbours, and to about 0.03 electron. A positive imbalance makes Vzz more positive, but uneven p orbitals, which aren't counted, often outweigh it.", "At Ca and Si, a coarser mesh of k-points may change the gradient by up to a quarter, or by 0.04 × 10²¹ V/m² where it is small.", "Where the asymmetry is near 1, Vzz's sign and axis say little."]}, "run_times": {"this_property": ["r²SCAN single point with electric field gradients (12 atoms, 1,152 k-points): 10 s on 16 vCPUs (AMD EPYC).", "r²SCAN single point with electric field gradients (12 atoms, 600 k-points): 25 s on 4 vCPUs (Intel Xeon).", "r²SCAN single point (12 atoms, 600 k-points): 41 s on 4 vCPUs (Intel Xeon).", "Together these used 7.1 vCPU-minutes."]}}